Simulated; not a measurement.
{"formula": "Rb2KLiTe2", "space_group": "Ibam", "property": "spin–orbit splittings at the band edges", "method": {"name": "r²SCAN with spin–orbit coupling", "program": "dft", "known_error": "In our tests on 11 semiconductors with no atom heavier than tellurium, r²SCAN's split-off energies were typically 5% under the measured ones (in Carrier and Wei, arXiv:cond-mat/0403409), while its gaps are usually too narrow, and its spin splittings have had only one test against measurement (Sakano et al., arXiv:1205.3005)."}, "notes": ["The bands, and so the gap, were made self-consistent with spin–orbit coupling, with no atom moved.", "The crystal has an inversion, which with time reversal keeps every level twofold, so no band's spins are split.", "Coordinates of k are in the reciprocal axes of the conventional cell.", "The remaining notes are on the crystal's structure and ground state.", "The gap in r²SCAN+rVV10 is typically 20 to 30% too narrow, by our tests.", "With spin–orbit coupling a gap in r²SCAN+rVV10 is usually too narrow, so it needn't be nearer the real one than the gap without."], "structure": {"cell": {"a": 7.827, "b": 16.002, "c": 7.29}, "sites": [["Rb", "8j", 0.2307, 0.329, 0], ["K", "4a", 0, 0, 0.25], ["Li", "4b", 0.5, 0, 0.25], ["Te", "8j", 0.2083, 0.6037, 0]], "relaxed_in": "r²SCAN+rVV10", "starting_structure": "a calculated one from the Alexandria database"}, "values": {"r²SCAN_gap_without_the_coupling_eV": 2.61, "r²SCAN_gap_with_the_coupling_eV": 2.42, "valence_top_at": "zone-boundary point k = (0, 1, 0)", "conduction_bottom_at": "Γ", "valence_spin_splitting_meV": 0, "valence_spin_splitting_coefficient_α_eV_Å": 0, "conduction_spin_splitting_meV": 0, "conduction_spin_splitting_coefficient_α_eV_Å": 0}, "ground_state": {"method": "r²SCAN+rVV10", "program": "dft", "energy_above_hull_meV_per_atom": 51, "magnetic_order": "none"}, "notes_on_the_results": {"notes": ["Without the coupling, the valence edge at the zone-boundary point k = (0, 1, 0) has three levels within 142 meV. With it, the second pair of levels there lies 238 meV lower than the first, and the third 341 meV lower. The closest fit to one threefold level has a split-off energy of 199 meV. That doesn't count as a value, since the fit misses one of the levels by 78 meV.", "Without the coupling, the conduction edge isn't a threefold level that lies clear of the other bands, so it gets no split-off energy."]}, "run_times": {"this_property": ["r²SCAN single point, 2 runs (12 atoms): 12 s (24 k-points) and 20 s (96 k-points) on 4 vCPUs (Intel Xeon).", "r²SCAN single point with band energies, 2 runs (12 atoms, 24 k-points): 13 s (bands at 8 k-points) and 21 s (bands at 30 k-points) on 4 vCPUs (Intel Xeon).", "r²SCAN+SOC single point with band energies (12 atoms, 24 k-points, with a search for the band edges over many further k-points): 22 s on 16 vCPUs (Intel Xeon).", "Together these used 10 vCPU-minutes."]}}